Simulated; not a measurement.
{"formula": "CaB2O(OH)6·2H2O", "space_group": "P-1", "property": "quasiparticle band gap", "method": {"name": "G₀W₀ from r²SCAN, without phonons or spin–orbit coupling", "program": "dft", "known_error": "In our tests on 11 crystals to which it gave over 7 eV, G₀W₀ from r²SCAN missed the measured band gap by 0.45 eV on average and by up to 0.9, and was too wide in all five oxides and too narrow in three of four fluorides."}, "notes": ["Excitons absorb light below this gap: by some tens of meV in a covalent semiconductor, by up to several tenths of an eV in an oxide, and by 1 to 4 eV where molecular ions or separate groups, such as NO₂⁻ or VO₄³⁻, hold them.", "The DFT code gives the quasiparticle levels, and our own scripts extrapolate them in plane waves and k-points and interpolate them onto a denser mesh of k-points.", "Coordinates of k are in the reciprocal axes of the conventional cell."], "caution": "Some of these results are doubtful; see the notes after them.", "values": {"band_gap_eV": 9.0, "gap_type": "indirect, but nearly direct", "valence_top_at": "zone-boundary point k = (0, 0.5, 0.5)", "conduction_bottom_at": "Γ", "least_direct_gap_eV": 9.06, "least_direct_gap_at": "Γ", "numerical_error_eV": 0.1, "quasiparticle_weight_at_valence_top": 0.82, "quasiparticle_weight_at_conduction_bottom": 0.88, "gap_between_the_same_states_in_r²SCAN_eV": 6.0, "gap_between_the_same_states_with_bare_exchange_eV": 15.8}, "structure": {"cell": {"a": 6.451, "b": 7.709, "c": 8, "alpha": 68.81, "beta": 68.27, "gamma": 74.08}, "sites": [["Ca", "2i", 0.0952, 0.501, 0.2366], ["H", "2i", 0.0873, 0.1766, 0.6062], ["H", "2i", 0.1525, 0.7513, 0.4205], ["H", "2i", 0.2106, 0.1952, 0.0451], ["H", "2i", 0.1781, 0.8999, 0.0422], ["H", "2i", 0.2625, 0.9954, 0.2731], ["H", "2i", 0.3063, 0.934, 0.4763], ["H", "2i", 0.3805, 0.982, 0.6937], ["H", "2i", 0.4078, 0.2663, 0.7043], ["H", "2i", 0.3975, 0.4197, 0.4464], ["H", "2i", 0.5083, 0.3243, 0.9939], ["B", "2i", 0.1244, 0.8219, 0.8435], ["B", "2i", 0.3499, 0.4991, 0.7926], ["O", "2i", 0.0138, 0.7068, 0.4422], ["O", "2i", 0.1186, 0.0944, 0.1175], ["O", "2i", 0.1522, 0.6461, 0.8058], ["O", "2i", 0.2061, 0.784, 0.006], ["O", "2i", 0.2412, 0.9692, 0.6814], ["O", "2i", 0.3016, 0.3845, 0.6995], ["O", "2i", 0.3557, 0.3832, 0.9857], ["O", "2i", 0.3619, 0.9123, 0.3503], ["O", "2i", 0.4319, 0.4363, 0.3124]], "relaxed_in": "r²SCAN+rVV10", "starting_structure": "a measured one from the Crystallography Open Database"}, "ground_state": {"method": "r²SCAN+rVV10", "program": "dft", "energy_above_hull_meV_per_atom": 0, "band_gap_eV": 5.89, "magnetic_order": "none"}, "notes_on_the_results": {"notes": ["G₀W₀ starts from r²SCAN without rVV10, whose gap on this structure is 6.00 eV.", "Other k-points, in another valley or along a flat band, lie so near an edge in energy that whether the gap is direct is too close to tell. Taken at face value, the valence band is 0.01 eV lower at a point near k = (0, 0.2, 0.4) than at the zone-boundary point k = (0, 0.5, 0.5).", "On 18 k-points, with the screening and the empty bands cut off at 100 eV, G₀W₀'s gap is an unconverged 8.34 eV. Extrapolating the mesh, from 8 and 18 points, changes that by −0.01 eV. Extrapolating the basis, by runs with harder PAW files and cutoffs of up to 260 eV on a coarser mesh, and by a remainder that is fitted to higher cutoffs in small cells, changes it by +0.67 eV. An edge lies between the mesh's points, where the correction is interpolated. The numerical error is about ±0.10 eV, mostly from the basis.", "Leaving out phonons usually makes so wide a gap wider than the real one, but G₀W₀ itself can fall short here, and the two errors then partly cancel: against measured gaps with the phonons' narrowing removed, G₀W₀ from r²SCAN was 0.3 eV too narrow in MgO and 0.9 in LiF."]}, "run_times": {"this_property": ["G₀W₀@r²SCAN quasiparticle energies with their ground state, 4 runs (44 atoms): from 19 s (2 k-points, 852 bands, 100 eV screening cutoff) to 2.3 min (2 k-points, 1,716 bands, 165 eV screening cutoff) on 4 vCPUs (Intel Xeon), summing to 5.0 min.", "G₀W₀@r²SCAN quasiparticle energies with their ground state, 2 runs (44 atoms): 47 s (18 k-points, 852 bands, 100 eV screening cutoff) and 93 s (2 k-points, 3,316 bands, 260 eV screening cutoff) on 16 vCPUs (Intel Xeon).", "r²SCAN+rVV10 single point with band energies (44 atoms, 36 k-points, bands at 10 k-points): 11 s on 16 vCPUs (Intel Xeon).", "Together these used 60 vCPU-minutes."]}}